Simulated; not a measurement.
{"formula": "MgZr4Ru5", "space_group": "P4/mmm", "property": "orbital make-up of the electronic states", "method": {"name": "r²SCAN, with Löwdin's projections of the states", "program": "our DFT code", "known_error": "In our tests on 61 crystals, our DFT code and VASP agreed within 0.05 eV on a centre and 1 point on a share nine times in ten, but another choice of orbitals often changes a share by 10 to 60% of itself, and typically moves a centre by 0.1 eV, or by 0.3 for an early metal's d and 0.7 for a metal's p."}, "notes": ["Our DFT code projects the states on free atoms' orbitals, made orthogonal by Löwdin's method, and our own script averages over energy, so counts and shares are approximate.", "A shell's centre is the mean energy of the middle 80% of its filled states, over all its element's atoms, and its marks are the means around their 10% and 90% points. Its count includes its share of the bonds, so a formally empty shell has one too.", "Energies are from the Fermi level, and states are counted down to −12 eV, or −17 for Zr 4d. A shell may have gaps between its marks, so its centre is a mean and needn't be a level. Weight in a distant band can pull a mark far out, and the centre too.", "Densities of states are of both spins, and are converged to about 5%, except beside narrow peaks and in dips. Those at the Fermi level are averaged over about 0.1 eV, so beside a steep edge they take in its tail.", "The rest of the states lies in shells that aren't named, such as most elements' outer s, or in no orbital, as between the atoms. Most metals' empty p shells aren't projected on, so their neighbours' counts and shares take in part of that weight."], "values": {"filled_shells": {"Zr 4d": {"electrons_per_atom": 2.9, "centre_eV": -2.59, "lower_mark_eV": -4.1, "upper_mark_eV": -0.9}, "Ru 4d": {"electrons_per_atom": 7.5, "centre_eV": -2.2, "lower_mark_eV": -3.7, "upper_mark_eV": -0.8}}, "states_at_the_fermi_level_per_eV_per_atom": 0.37, "mean_states_per_eV_per_atom_in_ranges_from_the_fermi_level": {"−1.5 to 0 eV": 1.0, "−0.3 to 0 eV": 0.44, "0 to 0.3 eV": 0.3, "0 to 1.5 eV": 0.5}, "shares_at_the_fermi_level_percent": {"Ru 4d": 44, "Zr 4d": 28, "the rest": 28}, "states_at_the_fermi_level_per_eV_per_atom_of_its_element": {"Zr 4d": 0.26, "Ru 4d": 0.32}}, "structure": {"cell": {"a": 3.248, "c": 16.02}, "sites": [["Mg", "1a", 0, 0, 0], ["Zr", "2g", 0, 0, 0.1905], ["Zr", "2g", 0, 0, 0.3969], ["Ru", "1d", 0.5, 0.5, 0.5], ["Ru", "2h", 0.5, 0.5, 0.0997], ["Ru", "2h", 0.5, 0.5, 0.2989]], "relaxed_in": "r²SCAN", "starting_structure": "a calculated one from the Alexandria database"}, "ground_state": {"method": "r²SCAN", "program": "our DFT code", "energy_above_hull_meV_per_atom": 32, "magnetic_order": "none"}, "notes_on_the_results": {"notes": ["Within 1.5 eV of the Fermi level the density of states, per eV and atom and averaged over about 0.1 eV, is highest (1.56) at the lower end of that range. Within 1.5 eV of the Fermi level it is lowest (0.25) at +0.35 eV."]}, "run_times": {"this_property": ["Our DFT code, r²SCAN single point with density of states (10 atoms, 363 k-points, 1,600-point k-mesh for the density of states): 16 s on 16 vCPUs (AMD EPYC)."]}}